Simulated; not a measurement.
{"formula": "Rb4IrSbCl12", "space_group": "P4/mmm", "property": "relaxed structure and formation energy", "method": {"name": "r²SCAN+rVV10", "program": "dft"}, "notes": ["A learned potential took the relaxation's first steps, and DFT finished it. No distortion of lower symmetry was looked for, except any that an order of spins or orbitals brings, so the crystal may be unstable against one.", "The values with spin–orbit coupling rest on a further run, with no atom moved and the spins started along c. All the others leave it out.", "The hull is built from a list of measured and predicted phases of these elements, in the same method. Most of those were relaxed by a learned potential and then loosely by DFT, which in a few left the potential's cell as it was.", "In our tests the cohesive energies of 22 transition metals missed by 0.4 eV per atom on average, and a compound carries its elements' errors in proportion.", "The states at the Fermi level are averaged over about 0.1 eV.", "A label such as Cl1 counts that element's sites, in the structure's order.", "The formation energy is relative to bcc Rb, fcc Ir, rhombohedral Sb and Cl₂ molecules.", "Our list of phases has no other structure of this formula, so none was compared.", "Without a U, r²SCAN+rVV10 can turn an insulating oxide or halide with moments into a metal.", "r²SCAN+rVV10 can give a metal moments that are too large, or that the real one lacks, and can choose the wrong order."], "caution": "Some of these results are doubtful; see the notes after them.", "structure": {"cell": {"a": 6.96, "c": 10.012}, "sites": [["Rb", "4i", 0, 0.5, 0.229], ["Ir", "1a", 0, 0, 0], ["Sb", "1d", 0.5, 0.5, 0.5], ["Cl", "2g", 0, 0, 0.2356], ["Cl", "2h", 0.5, 0.5, 0.2572], ["Cl", "4j", 0.2386, 0.2386, 0], ["Cl", "4k", 0.2539, 0.2539, 0.5]], "relaxed_in": "r²SCAN+rVV10", "before_relaxation": {"source": "a guess, made by putting other elements into another crystal's structure, and relaxing or resizing it with learned potentials", "space_group": "P4/mmm", "cell": {"a": 7.056, "c": 10.247}, "sites": [["Rb", "4i", 0, 0.5, 0.2239], ["Ir", "1a", 0, 0, 0], ["Sb", "1d", 0.5, 0.5, 0.5], ["Cl", "2g", 0, 0, 0.2301], ["Cl", "2h", 0.5, 0.5, 0.2624], ["Cl", "4j", 0.2362, 0.2362, 0], ["Cl", "4k", 0.257, 0.257, 0.5]]}}, "values": {"formation_energy_eV_per_atom": -1.598, "energy_above_hull_meV_per_atom": 0, "cohesive_energy_eV_per_atom": 3.23, "band_gap_eV": 0.0, "states_at_fermi_level_per_eV_per_atom": 0.23, "unenhanced_sommerfeld_coefficient_mJ_per_K2_per_mol_of_atoms": 0.54, "density_g_per_cm3": 3.7, "volume_Å3_per_atom": 26.94, "magnetic_order": "ferromagnetic", "kind_of_order_is_decided_in_this_method": true, "net_moment_μB_per_formula_unit": 0.21, "formation_energy_with_spin_orbit_eV_per_atom": -1.602, "band_gap_with_spin_orbit_eV": 0.0, "states_at_fermi_level_with_spin_orbit_per_eV_per_atom": 0.4, "dimensions_of_bonding": 3, "is_polar": false, "nearest_neighbours_Å": {"Ir–Cl": 2.35, "Sb–Cl": 2.42, "Rb–Cl": 3.36}, "neighbours": {"Rb": "12 Cl at 3.36 to 3.66 Å [RbCl₁₂ cuboctahedron]", "Ir": "6 Cl (4 at 2.35 and 2 at 2.36 Å) [IrCl₆ octahedron]", "Sb": "6 Cl (4 at 2.42 and 2 at 2.43 Å) [SbCl₆ octahedron]", "Cl1 and Cl3": "1 Ir at 2.35 to 2.36 Å and 4 Rb at 3.36 to 3.48 Å", "Cl2 and Cl4": "1 Sb at 2.42 to 2.43 Å and 4 Rb at 3.49 to 3.66 Å"}, "lowest_mixture_of_other_formulas": [{"formula": "Rb2IrCl6", "space_group": "Fm-3m", "share_of_atoms": 0.5, "formation_energy_eV_per_atom": -1.516, "structure_is_by_analogy": true}, {"formula": "Rb2SbCl6", "space_group": "Fm-3m", "share_of_atoms": 0.5, "formation_energy_eV_per_atom": -1.649, "structure_is_from": "the Materials Project"}], "energy_above_that_mixture_meV_per_atom": -15}, "notes_on_the_results": {"notes": ["The relaxed crystal is itself among the listed phases, one built by analogy with a form of Rb₄RhSbCl₁₂.", "Its Fermi level lies about 0.5 eV below a gap of about 1.8 eV, with 2 holes between them for every 18 atoms.", "The moments vanish in a run with spin–orbit coupling, so the magnetic order that is given may exist only without it."], "on_the_method": {"known_error": "On compounds with a large volume per atom in our tests, it missed measured formation enthalpies by 0.06 eV per atom and volumes by 1.7% on average. Its competing phases and elements may have used any of our builds. Put on one zero, their energies agreed within 0.13 meV per atom in nine of ten, but about one magnetic run in fifty ended in another state."}}, "run_times": {"relaxation_and_ground_state": ["The learned potential PET-MAD, first guess at the structure, which DFT may not use (18 atoms): 11 s on 4 vCPUs (Intel Xeon).", "r²SCAN+rVV10 single point, 3 runs (18 atoms, 36 k-points): from 7 s (light settings) to 17 s (spin-polarised) on 4 vCPUs (AMD EPYC), summing to 38 s.", "r²SCAN+rVV10 single point, 7 runs: from 8 s (36 atoms, 18 k-points, spin-polarised, light settings) to 65 s (18 atoms, 490 k-points) on 16 vCPUs, summing to 2.9 min.", "r²SCAN+rVV10 relaxation (18 atoms, 72 k-points, spin-polarised, 6 steps): 21 s on 16 vCPUs (Intel Xeon).", "r²SCAN+rVV10 single point (18 atoms, 36 k-points, spin-polarised, light settings): 29 s on 4 vCPUs (AMD EPYC).", "r²SCAN+rVV10 single point with band energies (18 atoms, 490 k-points, bands at 78 k-points, spin-polarised): 92 s on 16 vCPUs (Intel Xeon).", "r²SCAN+rVV10 single point with density of states (18 atoms, 75 k-points, 600-point k-mesh for the density of states, spin-polarised): 25 s on 16 vCPUs (Intel Xeon).", "r²SCAN+rVV10+SOC single point with density of states, 2 runs (18 atoms, 75 k-points, 600-point k-mesh for the density of states): 77 s to 3.5 min each on 16 vCPUs (Intel Xeon).", "r²SCAN+rVV10+SOC single point with density of states (18 atoms, 75 k-points, 600-point k-mesh for the density of states): 9.8 min on 32 vCPUs (Intel Xeon).", "Together these used 8.0 vCPU-hours."]}}